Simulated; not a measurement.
{"formula": "Ca2NiPd3As4", "space_group": "P-4m2", "property": "Bader charges", "method": {"name": "r²SCAN, with Bader's analysis of the density", "program": "our DFT code", "known_error": "In our tests on over 100 crystals, our DFT code's and VASP's mean charges of an element differed by 0.01 e in the median, and by about 0.3 e at most, in perchlorates, where our DFT code's match a calculation with all the electrons."}, "notes": ["Sites are numbered by element in the order of the structure's list, and are given only where an element's atoms differ by 0.05 e or more.", "A Bader charge is not an oxidation state: in a salt it's usually smaller, and in an alloy it also counts how the atoms share the space.", "Our own script averages the atoms' charges, and gives any maximum of the density on a bond between two like atoms of a non-metal or metalloid to those atoms.", "Electrons between the atoms, as in an electride, count as an atom's unless the density has a maximum there."], "structure": {"cell": {"a": 4.263, "c": 10.185}, "sites": [["Ca", "2g", 0, 0.5, 0.2431], ["Ni", "1a", 0, 0, 0], ["Pd", "1b", 0.5, 0.5, 0], ["Pd", "2g", 0, 0.5, 0.6342], ["As", "1c", 0.5, 0.5, 0.5], ["As", "1d", 0, 0, 0.5], ["As", "2g", 0, 0.5, 0.8745]], "relaxed_in": "r²SCAN", "starting_structure": "a calculated one from the Alexandria database"}, "values": {"mean_charges_e": {"Ca": 1.45, "Ni": 0.01, "Pd": -0.48, "As": -0.37}, "charges_of_unlike_sites_e": {"Pd1": -0.4, "Pd2": -0.51, "As1": -0.2, "As2": -0.2, "As3": -0.55}, "mean_basin_volumes_Å3": {"Ca": 13.9, "Ni": 14.7, "Pd": 20.0, "As": 20.7}}, "ground_state": {"method": "r²SCAN", "program": "our DFT code", "energy_above_hull_meV_per_atom": 66, "magnetic_order": "none"}, "run_times": {"this_property": ["Our DFT code, r²SCAN single point with Bader charges (10 atoms, 486 k-points): 50 s on 4 vCPUs (AMD EPYC)."]}}